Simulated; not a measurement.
{"material": "TiSi₂ on InAlAs₂(110)", "family": "semiconductors under one contact", "design": {"semiconductor": "InAlAs2", "face": "(110)", "contact": "TiSi2"}, "name": "TiSi₂ on InAlAs₂(110)", "semiconductor": "InAlAs2", "semiconductor_face": "(110)", "contact": "TiSi2", "contact_structure": "C54", "contact_space_group": "Fddd", "spin": "none, so any magnetic order is left out", "terminating_element": null, "segregated_element": null, "method": "Periodic cells of alternating semiconductor and contact, each with two interfaces and its own orientation of the contact, which takes the strain. The learned potential PET-MAD chose each cell's endings and arrangement. Our DFT code then relaxed all but the semiconductor's middle in r²SCAN (PAW, 480 eV). A barrier joins r²SCAN's Fermi level to the bulk's HSE06 band edges through the electrostatic potential in that middle, with spin–orbit coupling in the valence edge. It and the interface energy are means of the cell's two interfaces. The interface energy is against the bulk semiconductor and the strained contact, whose strain energy is the learned potential's, at the chemical potentials given, which are in the middle of any range that is left free, and against the pure element for any added atoms. That with no reservoir has each cell at the potentials that favour it least, of those that the two crystals allow with the difference between the two mixed elements held as given. A relaxation has settled once its forces are under 0.12 eV/Å and the next step promises under 0.03 eV, or once they are under 0.35 eV/Å and two steps have gained under 0.03 eV.", "check_against_measurements": {"summary": "The calculated electron barriers were compared with 84 published values, for cleanly laid metals and a few silicides on 16 semiconductors, and their difference between two semiconductors under one contact was 0.42 eV off (root mean square), or 0.38 eV without two partly finished cases. Diamond, SiC, GaN and ZnO were then set aside, as their barriers had been 0.6 to 1.2 eV off in separate checks of changing the contact, and on the other eleven it was 0.30 eV off, against 0.58 eV for predicting none, with barriers that were 0.16 eV too low on average, and nearly 0.4 eV on ZnS, ZnTe and CdTe. The difference between two contacts on one III–V crystal was worse than predicting none, and so was that between two nitrides or other such compounds on Si or Ge. On Ge, counting a later comparison, six of the seven contacts that were calculated under 0.35 eV measure 0.49 to 0.60. The ordered alloys, InAs, GaSb, AlSb, AlP, BP, BAs, BeTe, CdSe, the polar faces of CdS, compound contacts on any of these but Si and Ge, hole barriers, interface energies and the effect of changing the face are unchecked.", "properties": {"electron barrier": {"bar": "missed, with an error in a change of 0.42 eV, against a bar of 0.40 and 1.50 for predicting no change, once two partly finished cases are counted", "least_change_taken_as_resolved": "0.45 eV"}}, "failed": {"a barrier's change between two contacts on one III–V crystal": "an error in a change of 0.22 eV, against a bar of 0.40 and 0.17 for predicting no change", "a barrier's change between two nitrides or other such compounds on Si or Ge": "an error in a change of 0.36 eV, against a bar of 0.40 and 0.26 for predicting no change"}}, "notes": ["arsenic's chemical potential is against its layers as r²SCAN relaxed them, which lie much further apart than in grey arsenic", "every interface is clean and at 0 K; the search lets the outer 3 to 4 Å of each crystal mix, which for a reactive metal can take up most or all of the contact, as that may be only 11 Å thick", "the search is short and can miss the lowest arrangement, and the barriers have no image lowering or band bending", "the k-mesh is shifted to leave out the zone's centre, so states at a band's very edge aren't sampled; a negative barrier means that the Fermi level lies in the band, and its size is rough", "VASP supplied the band edges' small steps from the k-mesh to the true extrema, and the spin–orbit shift", "the two mixed elements' chemical potentials differ as the energies of formation of InAs and AlAs do, or as nearly as the contact allows", "InAlAs₂ is an ordered crystal, which stands for the alloy with equal parts"], "caution": "Some of these results are doubtful; see the notes after them.", "electron_barrier_eV": 0.54, "hole_barrier_eV": 0.82, "hse06_band_gap_eV": 1.36, "interface_energy_J_per_m2": 1.41, "interface_energy_with_no_reservoir_J_per_m2": 1.76, "values_are": "means over the cells", "cells_without_a_result": 0, "barrier_standard_error_eV": 0.07, "barrier_standard_error_is": "from the 0.14 eV by which such a contact's cells usually scatter", "chemical_potentials_against_the_elements_eV": {"In": -0.37, "Al": -0.85, "As": -0.37, "Ti": -0.79, "Si": -0.4}, "cells": [{"contact_face": "(001)", "contact_strains_percent": [0.6, -0.8], "area_angstrom2": 98.1, "formula": "Al20As48In20Si76Ti40", "electron_barrier_eV": 0.53, "hole_barrier_eV": 0.83, "interface_energy_J_per_m2": 1.39, "rough_electron_barriers_at_the_semiconductors_upper_and_lower_faces_from_the_field_in_its_middle_eV": [0.61, 0.45], "k_mesh": [4, 2, 1], "largest_force_eV_per_angstrom": 0.055, "relaxation_settled": true, "thickest_mixed_layer_angstrom": 0.0, "contact_atoms": 116, "contact_atoms_over_3.6_angstrom_from_the_semiconductors": 83, "structure_from_the_learned_potential": {"lattice_angstrom": [[-8.311, 0.0, 0.0], [-4.156, -11.803, 0.0], [4.225, 1.059, 39.409]], "species": ["Si", "Si", "Si", "Si", "Si", "Si", "Ti", "Si", "Si", "Si", "Si", "Ti", "Ti", "Ti", "Ti", "Si", "Si", "Si", "Si", "Si", "Ti", "Si", "Si", "Ti", "Ti", "Ti", "Ti", "As", "As", "As", "As", "As", "As", "As", "As", "In", "In", "In", "In", "Al", "Al", "Al", "Al", "As", "As", "As", "As", "As", "As", "As", "As", "In", "In", "In", "In", "Al", "As", "Al", "As", "Al", "As", "Al", "As", "As", "As", "As", "As", "In", "In", "In", "In", "Al", "As", "Al", "As", "Al", "As", "Al", "As", "As", "As", "As", "As", "In", "In", "In", "In", "Al", "As", "Al", "As", "Al", "As", "Al", "As", "As", "As", "As", "As", "In", "In", "In", "In", "Al", "Al", "Al", "Al", "As", "As", "As", "As", "As", "As", "As", "As", "Si", "Ti", "Ti", "Ti", "Ti", "Ti", "Si", "Si", "Si", "Si", "Si", "Si", "Si", "Si", "Ti", "Si", "Si", "Si", "Si", "Si", "Si", "Si", "Ti", "Si", "Ti", "Ti", "Ti", "Si", "Si", "Si", "Si", "Si", "Si", "Si", "Si", "Si", "Si", "Si", "Si", "Ti", "Ti", "Ti", "Ti", "Ti", "Ti", "Ti", "Ti", "Ti", "Ti", "Si", "Si", "Si", "Si", "Si", "Si", "Si", "Si", "Si", "Si", "Si", "Si", "Si", "Si", "Si", "Si", "Si", "Si", "Si", "Si", "Ti", "Ti", "Ti", "Ti", "Ti", "Ti", "Ti", "Ti", "Ti", "Ti", "Si", "Si", "Si", "Si", "Si", "Si", "Si", "Si", "Si", "Si"], "cartesian_positions_angstrom": [[-7.104, -2.21, -14.303], [-2.854, -4.437, -14.292], [-9.69, -11.517, -14.296], [-9.741, -6.87, -14.268], [-6.975, -6.792, -14.253], [-5.605, -4.5, -14.247], [-8.361, -9.219, -14.297], [-1.519, -2.177, -14.236], [-6.97, -11.547, -14.239], [-5.599, -9.234, -14.241], [-11.15, -9.195, -14.237], [-4.175, -11.568, -14.241], [-4.216, -6.821, -14.218], [-4.279, -2.142, -14.192], [-8.403, -4.49, -14.101], [-6.37, -0.941, -12.497], [-1.428, -0.056, -12.239], [-9.747, -9.011, -12.227], [-6.993, -8.915, -12.231], [-2.738, -6.942, -12.192], [-4.162, -4.593, -12.166], [-2.855, -2.074, -12.156], [-5.661, -6.873, -12.15], [-8.354, -6.714, -12.055], [-4.224, -9.208, -12.068], [-8.336, -11.544, -12.002], [-8.485, -2.256, -11.981], [-6.77, -4.474, -11.874], [-9.913, -4.59, -11.784], [-10.614, -10.619, -10.824], [-6.342, -10.431, -10.605], [-4.096, -7.049, -9.621], [-4.164, -1.315, -9.606], [-8.283, -1.279, -9.494], [-8.312, -7.081, -9.381], [-6.254, -2.967, -9.49], [-2.029, -2.92, -9.384], [-10.332, -8.682, -9.032], [-6.183, -8.46, -8.796], [-4.159, -0.097, -7.347], [-4.16, -5.904, -7.312], [-8.299, -0.056, -7.301], [-8.319, -5.852, -7.267], [-6.228, -4.528, -7.349], [-2.096, -4.536, -7.321], [-10.38, -10.528, -7.185], [-6.223, -10.529, -7.178], [-8.311, -7.249, -5.194], [-4.156, -7.249, -5.194], [-4.156, -1.348, -5.194], [-8.311, -1.348, -5.194], [-10.389, -8.852, -5.194], [-6.233, -8.852, -5.194], [-6.233, -2.951, -5.194], [-2.078, -2.951, -5.194], [-8.311, -5.901, -3.117], [-10.389, -10.455, -3.117], [-4.156, -5.901, -3.117], [-6.233, -10.455, -3.117], [-4.156, 0.0, -3.117], [-6.233, -4.554, -3.117], [0.0, 0.0, -3.117], [-2.078, -4.554, -3.117], [-8.311, -7.249, -1.039], [-4.156, -7.249, -1.039], [-4.156, -1.348, -1.039], [-8.311, -1.348, -1.039], [-10.389, -8.852, -1.039], [-6.233, -8.852, -1.039], [-6.233, -2.951, -1.039], [-2.078, -2.951, -1.039], [-8.311, -5.901, 1.039], [-10.389, -10.455, 1.039], [-4.156, -5.901, 1.039], [-6.233, -10.455, 1.039], [-4.156, 0.0, 1.039], [-6.233, -4.554, 1.039], [0.0, 0.0, 1.039], [-2.078, -4.554, 1.039], [-8.311, -7.249, 3.117], [-4.156, -7.249, 3.117], [-4.156, -1.348, 3.117], [-8.311, -1.348, 3.117], [-10.389, -8.852, 3.117], [-6.233, -8.852, 3.117], [-6.233, -2.951, 3.117], [-2.078, -2.951, 3.117], [-8.311, -5.901, 5.194], [-10.389, -10.455, 5.194], [-4.156, -5.901, 5.194], [-6.233, -10.455, 5.194], [-4.156, 0.0, 5.194], [-6.233, -4.554, 5.194], [0.0, 0.0, 5.194], [-2.078, -4.554, 5.194], [-8.324, -1.471, 7.171], [-4.147, -1.469, 7.181], [-4.158, -7.226, 7.214], [-8.306, -7.224, 7.221], [-6.234, -8.798, 7.259], [-10.389, -8.83, 7.312], [-6.237, -3.095, 7.42], [-2.08, -3.123, 7.472], [-8.26, 0.156, 8.952], [-4.224, 0.157, 8.961], [-4.178, -6.002, 9.345], [-8.285, -6.003, 9.358], [-6.241, -10.454, 9.421], [-10.4, -10.321, 9.507], [-2.076, -4.71, 9.71], [-6.23, -4.532, 9.807], [-4.228, -8.066, 10.803], [-8.252, -8.072, 10.825], [-8.122, -1.147, 10.972], [-4.372, -1.09, 11.026], [-6.22, -9.327, 11.686], [-10.412, -9.171, 12.188], [-2.073, -0.032, 12.318], [-6.251, -2.354, 12.35], [-6.239, -6.814, 12.362], [-2.09, -4.649, 12.438], [-4.779, -4.619, 12.514], [-7.702, -4.605, 12.508], [-3.48, -2.58, 12.507], [-9.005, -2.563, 12.525], [-8.755, -11.048, 12.539], [-8.922, -6.713, 12.541], [-11.955, -11.16, 12.543], [-3.567, -6.747, 12.561], [-6.258, -9.356, 14.442], [-3.471, -9.313, 14.489], [-0.716, 0.13, 14.516], [-9.015, -9.27, 14.503], [-3.484, 0.058, 14.529], [-4.853, -2.185, 14.534], [-7.6, -2.238, 14.538], [-7.605, -7.052, 14.532], [-6.226, 0.111, 14.538], [-4.903, -7.011, 14.545], [-2.085, -2.227, 14.572], [-10.394, -6.967, 14.568], [-6.243, -4.612, 14.591], [-9.002, -4.583, 14.603], [-3.482, -4.638, 14.61], [-5.571, -5.826, 16.694], [-1.421, -3.455, 16.693], [-5.582, -1.081, 16.677], [-5.578, -10.513, 16.629], [-9.72, -8.204, 16.661], [-6.88, -8.153, 16.647], [-2.741, -5.763, 16.697], [-6.916, -3.393, 16.69], [-2.74, -1.021, 16.697], [-11.067, -10.456, 16.625], [-8.314, -10.508, 16.664], [-4.151, -8.148, 16.677], [-8.307, -5.812, 16.688], [-4.168, -3.415, 16.697], [-8.32, -1.054, 16.668], [-4.159, -5.79, 18.789], [-8.317, -3.428, 18.794], [-4.162, -1.067, 18.784], [-4.161, -10.511, 18.766], [-8.307, -8.151, 18.777], [-6.901, -10.476, 18.785], [-11.055, -8.115, 18.795], [-6.906, -5.755, 18.804], [-2.753, -3.394, 18.805], [-6.912, -1.031, 18.794], [-5.565, -8.188, 18.792], [-9.716, -5.824, 18.807], [-5.574, -3.462, 18.806], [-1.409, -1.103, 18.799], [-9.729, -10.549, 18.783], [-3.484, -7.005, 20.91], [-7.648, -4.641, 20.921], [-3.498, -2.281, 20.914], [-7.647, 0.083, 20.907], [-7.642, -9.369, 20.905], [-4.822, -9.296, 20.901], [-8.98, -6.939, 20.917], [-4.827, -4.571, 20.916], [-8.985, -2.212, 20.916], [-4.828, 0.149, 20.907], [-2.077, 0.112, 20.924], [-10.382, -9.333, 20.917], [-6.237, -6.972, 20.927], [-2.084, -4.609, 20.932], [-6.238, -2.245, 20.932], [-10.393, -6.968, 23.027], [-6.232, -4.602, 23.022], [-2.087, -2.26, 23.019], [-6.232, 0.103, 23.021], [-6.232, -9.327, 23.015], [-0.676, 0.114, 23.056], [-8.968, -9.307, 23.033], [-4.82, -6.926, 23.023], [-8.982, -4.579, 23.039], [-4.812, -2.23, 23.062], [-3.482, -9.382, 23.006], [-7.646, -6.989, 23.051], [-3.511, -4.621, 23.063], [-7.658, -2.262, 23.048], [-3.49, 0.08, 23.042]]}, "structure_relaxed_in_r2scan": {"lattice_angstrom": [[-8.311, 0.0, 0.0], [-4.156, -11.803, 0.0], [4.246, 1.051, 39.484]], "species": ["Si", "Si", "Si", "Si", "Si", "Si", "Ti", "Si", "Si", "Si", "Si", "Ti", "Ti", "Ti", "Ti", "Si", "Si", "Si", "Si", "Si", "Ti", "Si", "Si", "Ti", "Ti", "Ti", "Ti", "As", "As", "As", "As", "As", "As", "As", "As", "In", "In", "In", "In", "Al", "Al", "Al", "Al", "As", "As", "As", "As", "As", "As", "As", "As", "In", "In", "In", "In", "Al", "As", "Al", "As", "Al", "As", "Al", "As", "As", "As", "As", "As", "In", "In", "In", "In", "Al", "As", "Al", "As", "Al", "As", "Al", "As", "As", "As", "As", "As", "In", "In", "In", "In", "Al", "As", "Al", "As", "Al", "As", "Al", "As", "As", "As", "As", "As", "In", "In", "In", "In", "Al", "Al", "Al", "Al", "As", "As", "As", "As", "As", "As", "As", "As", "Si", "Ti", "Ti", "Ti", "Ti", "Ti", "Si", "Si", "Si", "Si", "Si", "Si", "Si", "Si", "Ti", "Si", "Si", "Si", "Si", "Si", "Si", "Si", "Ti", "Si", "Ti", "Ti", "Ti", "Si", "Si", "Si", "Si", "Si", "Si", "Si", "Si", "Si", "Si", "Si", "Si", "Ti", "Ti", "Ti", "Ti", "Ti", "Ti", "Ti", "Ti", "Ti", "Ti", "Si", "Si", "Si", "Si", "Si", "Si", "Si", "Si", "Si", "Si", "Si", "Si", "Si", "Si", "Si", "Si", "Si", "Si", "Si", "Si", "Ti", "Ti", "Ti", "Ti", "Ti", "Ti", "Ti", "Ti", "Ti", "Ti", "Si", "Si", "Si", "Si", "Si", "Si", "Si", "Si", "Si", "Si"], "cartesian_positions_angstrom": [[-7.104, -2.203, -14.342], [-2.846, -4.444, -14.35], [-9.734, -11.495, -14.319], [-9.751, -6.847, -14.322], [-7.026, -6.805, -14.311], [-5.632, -4.466, -14.289], [-8.402, -9.197, -14.337], [-1.522, -2.15, -14.287], [-7.007, -11.56, -14.259], [-5.645, -9.207, -14.28], [-11.177, -9.195, -14.264], [-4.189, -11.557, -14.259], [-4.227, -6.802, -14.243], [-4.314, -2.137, -14.228], [-8.422, -4.486, -14.107], [-6.36, -0.977, -12.534], [-1.43, -0.008, -12.253], [-9.805, -9.078, -12.26], [-7.05, -8.945, -12.274], [-2.672, -6.9, -12.241], [-4.179, -4.589, -12.265], [-2.834, -2.064, -12.23], [-5.747, -6.872, -12.22], [-8.355, -6.727, -12.083], [-4.271, -9.228, -12.118], [-8.376, -11.518, -12.046], [-8.53, -2.216, -12.026], [-6.775, -4.514, -11.87], [-9.965, -4.58, -11.755], [-10.677, -10.599, -10.79], [-6.397, -10.421, -10.616], [-4.051, -6.997, -9.538], [-4.177, -1.335, -9.605], [-8.305, -1.31, -9.499], [-8.281, -7.091, -9.394], [-6.258, -2.985, -9.493], [-2.057, -2.961, -9.378], [-10.32, -8.68, -9.032], [-6.123, -8.45, -8.826], [-4.15, -0.087, -7.36], [-4.143, -5.882, -7.299], [-8.289, -0.056, -7.314], [-8.3, -5.864, -7.276], [-6.218, -4.526, -7.329], [-2.073, -4.542, -7.286], [-10.371, -10.522, -7.177], [-6.21, -10.515, -7.194], [-8.311, -7.249, -5.194], [-4.156, -7.249, -5.194], [-4.156, -1.348, -5.194], [-8.311, -1.348, -5.194], [-10.389, -8.852, -5.194], [-6.233, -8.852, -5.194], [-6.233, -2.951, -5.194], [-2.078, -2.951, -5.194], [-8.311, -5.901, -3.117], [-10.389, -10.455, -3.117], [-4.156, -5.901, -3.117], [-6.233, -10.455, -3.117], [-4.156, 0.0, -3.117], [-6.233, -4.554, -3.117], [0.0, 0.0, -3.117], [-2.078, -4.554, -3.117], [-8.311, -7.249, -1.039], [-4.156, -7.249, -1.039], [-4.156, -1.348, -1.039], [-8.311, -1.348, -1.039], [-10.389, -8.852, -1.039], [-6.233, -8.852, -1.039], [-6.233, -2.951, -1.039], [-2.078, -2.951, -1.039], [-8.311, -5.901, 1.039], [-10.389, -10.455, 1.039], [-4.156, -5.901, 1.039], [-6.233, -10.455, 1.039], [-4.156, 0.0, 1.039], [-6.233, -4.554, 1.039], [0.0, 0.0, 1.039], [-2.078, -4.554, 1.039], [-8.311, -7.249, 3.117], [-4.156, -7.249, 3.117], [-4.156, -1.348, 3.117], [-8.311, -1.348, 3.117], [-10.389, -8.852, 3.117], [-6.233, -8.852, 3.117], [-6.233, -2.951, 3.117], [-2.078, -2.951, 3.117], [-8.311, -5.901, 5.194], [-10.389, -10.455, 5.194], [-4.156, -5.901, 5.194], [-6.233, -10.455, 5.194], [-4.156, 0.0, 5.194], [-6.233, -4.554, 5.194], [0.0, 0.0, 5.194], [-2.078, -4.554, 5.194], [-8.326, -1.482, 7.155], [-4.146, -1.482, 7.169], [-4.151, -7.243, 7.201], [-8.309, -7.24, 7.211], [-6.232, -8.806, 7.262], [-10.384, -8.85, 7.324], [-6.238, -3.09, 7.433], [-2.079, -3.126, 7.476], [-8.253, 0.132, 8.955], [-4.225, 0.135, 8.965], [-4.198, -5.997, 9.321], [-8.268, -6.015, 9.348], [-6.238, -10.476, 9.364], [-10.395, -10.337, 9.49], [-2.071, -4.718, 9.692], [-6.233, -4.534, 9.778], [-4.222, -8.07, 10.755], [-8.212, -8.082, 10.809], [-8.037, -1.15, 10.976], [-4.407, -1.09, 11.044], [-6.165, -9.318, 11.644], [-10.388, -9.17, 12.219], [-2.069, -0.074, 12.345], [-6.24, -2.44, 12.381], [-6.239, -6.825, 12.399], [-2.086, -4.656, 12.428], [-4.678, -4.631, 12.521], [-7.797, -4.599, 12.514], [-3.468, -2.55, 12.526], [-9.009, -2.512, 12.522], [-8.735, -11.039, 12.56], [-8.904, -6.752, 12.56], [-12.057, -11.067, 12.522], [-3.584, -6.812, 12.579], [-6.267, -9.336, 14.373], [-3.495, -9.286, 14.484], [-0.703, 0.107, 14.514], [-9.021, -9.25, 14.527], [-3.493, 0.038, 14.532], [-4.852, -2.214, 14.536], [-7.619, -2.236, 14.523], [-7.614, -7.023, 14.55], [-6.244, 0.114, 14.527], [-4.897, -7.004, 14.552], [-2.079, -2.227, 14.588], [-10.391, -6.94, 14.581], [-6.242, -4.606, 14.555], [-9.01, -4.578, 14.623], [-3.452, -4.616, 14.63], [-5.574, -5.811, 16.689], [-1.417, -3.435, 16.719], [-5.584, -1.072, 16.676], [-5.583, -10.51, 16.614], [-9.721, -8.198, 16.673], [-6.896, -8.15, 16.656], [-2.747, -5.78, 16.716], [-6.926, -3.397, 16.684], [-2.744, -1.018, 16.711], [-11.087, -10.458, 16.621], [-8.321, -10.511, 16.659], [-4.161, -8.141, 16.691], [-8.313, -5.81, 16.698], [-4.172, -3.408, 16.715], [-8.32, -1.047, 16.665], [-4.165, -5.788, 18.804], [-8.319, -3.425, 18.819], [-4.171, -1.066, 18.8], [-4.17, -10.506, 18.775], [-8.313, -8.153, 18.8], [-6.904, -10.484, 18.788], [-11.066, -8.124, 18.813], [-6.91, -5.757, 18.815], [-2.762, -3.405, 18.829], [-6.92, -1.032, 18.805], [-5.575, -8.181, 18.803], [-9.709, -5.808, 18.831], [-5.581, -3.449, 18.817], [-1.406, -1.091, 18.809], [-9.735, -10.543, 18.794], [-3.484, -6.998, 20.925], [-7.658, -4.633, 20.939], [-3.498, -2.268, 20.934], [-7.651, 0.086, 20.921], [-7.648, -9.368, 20.926], [-4.828, -9.3, 20.923], [-8.992, -6.95, 20.938], [-4.842, -4.58, 20.93], [-8.989, -2.214, 20.935], [-4.837, 0.15, 20.924], [-2.086, 0.11, 20.942], [-10.388, -9.329, 20.935], [-6.245, -6.967, 20.942], [-2.092, -4.606, 20.959], [-6.246, -2.245, 20.946], [-10.402, -6.973, 23.055], [-6.241, -4.608, 23.039], [-2.089, -2.253, 23.04], [-6.239, 0.113, 23.056], [-6.242, -9.324, 23.053], [-0.681, 0.129, 23.084], [-8.975, -9.31, 23.07], [-4.831, -6.944, 23.038], [-8.987, -4.58, 23.07], [-4.826, -2.234, 23.089], [-3.482, -9.386, 23.037], [-7.657, -6.988, 23.075], [-3.522, -4.603, 23.088], [-7.662, -2.258, 23.076], [-3.489, 0.09, 23.075]]}}, {"contact_face": "(010)", "contact_strains_percent": [0.1, -3.8], "area_angstrom2": 98.1, "formula": "Al24As54In28Si70Ti42", "electron_barrier_eV": 0.5, "hole_barrier_eV": 0.86, "interface_energy_J_per_m2": 1.33, "k_mesh": [4, 2, 1], "largest_force_eV_per_angstrom": 0.108, "relaxation_settled": true, "thickest_mixed_layer_angstrom": 0.5, "contact_atoms": 112, "contact_atoms_over_3.6_angstrom_from_the_semiconductors": 84, "structure_from_the_learned_potential": {"lattice_angstrom": [[-8.311, 0.0, 0.0], [-4.156, -11.803, 0.0], [-2.099, 3.518, 43.747]], "species": ["Si", "Si", "Si", "Si", "Si", "Ti", "Ti", "Ti", "Ti", "Ti", "Si", "Si", "Si", "Si", "Si", "Si", "Si", "Si", "Si", "Si", "Ti", "Ti", "Ti", "Ti", "Ti", "As", "Ti", "As", "In", "In", "In", "In", "As", "As", "As", "As", "Al", "As", "Al", "As", "Al", "As", "Al", "As", "As", "As", "As", "In", "In", "In", "In", "Al", "Al", "Al", "Al", "As", "As", "As", "As", "As", "As", "As", "As", "In", "In", "In", "In", "Al", "As", "Al", "As", "Al", "As", "Al", "As", "As", "As", "As", "As", "In", "In", "In", "In", "Al", "As", "Al", "As", "Al", "As", "Al", "As", "As", "As", "As", "As", "In", "In", "In", "In", "Al", "As", "Al", "As", "Al", "As", "Al", "As", "As", "As", "As", "As", "In", "In", "In", "In", "Al", "Al", "Al", "Al", "As", "As", "As", "As", "As", "As", "As", "In", "In", "In", "As", "In", "Ti", "As", "Ti", "Ti", "Ti", "Ti", "Ti", "Si", "Si", "Si", "Si", "Si", "Si", "Si", "Si", "Si", "Si", "Ti", "Ti", "Ti", "Ti", "Ti", "Si", "Si", "Si", "Si", "Si", "Si", "Si", "Si", "Si", "Si", "Ti", "Ti", "Ti", "Ti", "Ti", "Si", "Si", "Si", "Si", "Si", "Si", "Si", "Si", "Si", "Si", "Ti", "Ti", "Ti", "Ti", "Ti", "Si", "Si", "Si", "Si", "Si", "Si", "Si", "Si", "Si", "Si", "Ti", "Ti", "Ti", "Ti", "Ti", "Si", "Si", "Si", "Si", "Si", "Si", "Si", "Si", "Si", "Si", "Ti", "Ti", "Ti", "Ti", "Ti", "Si", "Si", "Si", "Si", "Si"], "cartesian_positions_angstrom": [[-4.244, -1.104, -18.56], [-4.235, -5.85, -18.495], [-4.249, -10.556, -18.478], [-8.405, -3.492, -18.507], [-8.384, -8.204, -18.438], [-8.373, -1.111, -17.799], [-4.27, -3.476, -17.792], [-4.231, -8.219, -17.718], [-8.333, -10.562, -17.676], [-8.43, -5.836, -17.647], [-6.335, -4.62, -17.159], [-2.17, -2.277, -17.146], [-6.255, 0.035, -17.006], [-10.546, -7.012, -16.743], [-6.294, -7.071, -16.699], [-2.149, -0.013, -16.486], [-6.3, -2.324, -16.506], [-6.239, -9.434, -16.483], [-10.454, -9.428, -16.344], [-2.362, -4.444, -16.316], [-4.211, -1.217, -15.808], [-8.452, -3.279, -15.719], [-4.395, -5.757, -15.698], [-8.362, -8.06, -15.63], [-4.162, -10.923, -15.628], [-7.264, -5.469, -14.965], [-9.796, -5.872, -14.501], [-8.431, -1.07, -13.734], [-5.934, -9.042, -13.776], [-10.662, -9.256, -13.647], [-6.296, -2.675, -13.632], [-2.114, -2.974, -13.624], [-3.958, -7.06, -13.529], [-4.089, -1.232, -13.321], [-8.421, -7.735, -13.128], [-6.226, -4.49, -11.605], [-8.374, -0.104, -11.412], [-2.021, -4.585, -11.502], [-4.148, -5.865, -11.418], [-6.192, -10.414, -11.473], [-8.253, -5.946, -11.388], [-10.45, -10.56, -11.383], [-4.118, 0.068, -11.277], [-4.162, -7.206, -9.35], [-8.303, -1.391, -9.334], [-8.299, -7.247, -9.308], [-4.145, -1.38, -9.303], [-6.229, -2.99, -9.416], [-10.408, -8.826, -9.386], [-6.213, -8.836, -9.373], [-2.058, -2.971, -9.35], [-8.306, 0.003, -7.268], [-4.165, -5.897, -7.256], [-4.153, 0.006, -7.252], [-8.303, -5.893, -7.247], [-10.387, -10.442, -7.3], [-6.226, -10.45, -7.295], [-6.232, -4.545, -7.293], [-2.08, -4.57, -7.276], [-8.311, -7.249, -5.194], [-4.156, -7.249, -5.194], [-4.156, -1.348, -5.194], [-8.311, -1.348, -5.194], [-10.389, -8.852, -5.194], [-6.233, -8.852, -5.194], [-6.233, -2.951, -5.194], [-2.078, -2.951, -5.194], [-8.311, -5.901, -3.117], [-10.389, -10.455, -3.117], [-4.156, -5.901, -3.117], [-6.233, -10.455, -3.117], [-4.156, 0.0, -3.117], [-6.233, -4.554, -3.117], [0.0, 0.0, -3.117], [-2.078, -4.554, -3.117], [-8.311, -7.249, -1.039], [-4.156, -7.249, -1.039], [-4.156, -1.348, -1.039], [-8.311, -1.348, -1.039], [-10.389, -8.852, -1.039], [-6.233, -8.852, -1.039], [-6.233, -2.951, -1.039], [-2.078, -2.951, -1.039], [-8.311, -5.901, 1.039], [-10.389, -10.455, 1.039], [-4.156, -5.901, 1.039], [-6.233, -10.455, 1.039], [-4.156, 0.0, 1.039], [-6.233, -4.554, 1.039], [0.0, 0.0, 1.039], [-2.078, -4.554, 1.039], [-8.311, -7.249, 3.117], [-4.156, -7.249, 3.117], [-4.156, -1.348, 3.117], [-8.311, -1.348, 3.117], [-10.389, -8.852, 3.117], [-6.233, -8.852, 3.117], [-6.233, -2.951, 3.117], [-2.078, -2.951, 3.117], [-8.311, -5.901, 5.194], [-10.389, -10.455, 5.194], [-4.156, -5.901, 5.194], [-6.233, -10.455, 5.194], [-4.156, 0.0, 5.194], [-6.233, -4.554, 5.194], [0.0, 0.0, 5.194], [-2.078, -4.554, 5.194], [-4.157, -1.391, 7.234], [-8.31, -7.261, 7.24], [-8.308, -1.396, 7.256], [-4.168, -7.22, 7.276], [-6.222, -8.851, 7.282], [-10.417, -8.848, 7.294], [-2.064, -2.972, 7.278], [-6.241, -3.007, 7.324], [-4.137, 0.062, 9.202], [-8.268, -5.952, 9.315], [-8.383, -0.112, 9.334], [-4.168, -5.877, 9.341], [-10.466, -10.563, 9.307], [-6.204, -10.428, 9.386], [-2.042, -4.597, 9.426], [-6.242, -4.496, 9.524], [-8.44, -7.753, 11.044], [-4.1, -1.237, 11.248], [-3.981, -7.071, 11.452], [-6.308, -2.68, 11.556], [-2.122, -2.976, 11.542], [-10.683, -9.264, 11.574], [-8.441, -1.075, 11.654], [-5.953, -9.051, 11.68], [-9.811, -5.888, 12.418], [-7.276, -5.497, 12.89], [-8.381, -8.079, 13.549], [-4.18, -10.936, 13.547], [-4.411, -5.777, 13.625], [-8.468, -3.309, 13.642], [-4.222, -1.256, 13.728], [-2.382, -4.461, 14.23], [-10.471, -9.446, 14.269], [-6.256, -9.457, 14.379], [-2.165, -0.037, 14.402], [-6.316, -2.352, 14.428], [-6.313, -7.095, 14.622], [-10.562, -7.029, 14.661], [-6.268, 0.009, 14.904], [-2.182, -2.302, 15.069], [-6.355, -4.645, 15.084], [-8.448, -5.861, 15.574], [-8.35, -10.587, 15.589], [-4.249, -8.241, 15.637], [-4.286, -3.502, 15.715], [-8.388, -1.134, 15.714], [-8.4, -8.23, 16.36], [-8.424, -3.515, 16.43], [-4.253, -5.875, 16.425], [-4.265, -10.58, 16.398], [-4.262, -1.129, 16.481], [-6.337, -7.045, 17.066], [-2.183, -4.678, 16.963], [-6.344, -2.329, 17.026], [-2.175, 0.04, 16.959], [-10.476, -9.418, 16.935], [-6.331, -9.405, 17.75], [-10.484, -7.05, 17.671], [-6.338, -4.687, 17.8], [-2.182, -2.328, 17.781], [-6.336, 0.043, 17.731], [-4.241, -8.23, 18.426], [-8.431, -5.866, 18.431], [-4.255, -3.51, 18.469], [-8.413, -1.141, 18.452], [-8.411, -10.588, 18.416], [-4.246, -5.876, 19.101], [-8.417, -3.506, 19.098], [-4.264, -1.142, 19.102], [-4.257, -10.586, 19.084], [-8.418, -8.228, 19.072], [-2.182, -4.685, 19.795], [-6.337, -2.331, 19.802], [-2.178, 0.034, 19.786], [-10.489, -9.405, 19.771], [-6.338, -7.048, 19.79], [-10.494, -7.05, 20.53], [-6.333, -4.693, 20.566], [-2.188, -2.324, 20.56], [-6.338, 0.036, 20.525], [-6.336, -9.409, 20.533], [-4.258, -8.226, 21.12], [-8.421, -5.866, 21.123], [-4.258, -3.508, 21.158], [-8.412, -1.149, 21.12], [-8.417, -10.586, 21.11], [-4.261, -10.588, 21.866], [-8.412, -8.225, 21.871], [-4.255, -5.869, 21.895], [-8.416, -3.51, 21.884], [-4.26, -1.141, 21.886], [-10.496, -9.404, 22.56], [-6.338, -7.045, 22.577], [-2.188, -4.686, 22.596], [-6.326, -2.334, 22.579], [-2.182, 0.036, 22.572], [-10.491, -7.049, 23.239], [-6.321, -4.692, 23.248], [-2.2, -2.325, 23.245], [-6.336, 0.032, 23.205], [-6.338, -9.403, 23.208], [-8.415, -5.865, 23.916], [-4.255, -3.51, 24.006], [-8.418, -1.146, 23.877], [-8.416, -10.59, 23.89], [-4.262, -8.219, 23.926], [-8.412, -8.223, 24.703], [-4.246, -5.88, 24.733], [-8.418, -3.505, 24.605], [-4.263, -1.138, 24.71], [-4.27, -10.589, 24.644]]}, "structure_relaxed_in_r2scan": {"lattice_angstrom": [[-8.311, 0.0, 0.0], [-4.156, -11.803, 0.0], [-2.099, 3.509, 43.747]], "species": ["Si", "Si", "Si", "Si", "Si", "Ti", "Ti", "Ti", "Ti", "Ti", "Si", "Si", "Si", "Si", "Si", "Si", "Si", "Si", "Si", "Si", "Ti", "Ti", "Ti", "Ti", "Ti", "As", "Ti", "As", "In", "In", "In", "In", "As", "As", "As", "As", "Al", "As", "Al", "As", "Al", "As", "Al", "As", "As", "As", "As", "In", "In", "In", "In", "Al", "Al", "Al", "Al", "As", "As", "As", "As", "As", "As", "As", "As", "In", "In", "In", "In", "Al", "As", "Al", "As", "Al", "As", "Al", "As", "As", "As", "As", "As", "In", "In", "In", "In", "Al", "As", "Al", "As", "Al", "As", "Al", "As", "As", "As", "As", "As", "In", "In", "In", "In", "Al", "As", "Al", "As", "Al", "As", "Al", "As", "As", "As", "As", "As", "In", "In", "In", "In", "Al", "Al", "Al", "Al", "As", "As", "As", "As", "As", "As", "As", "In", "In", "In", "As", "In", "Ti", "As", "Ti", "Ti", "Ti", "Ti", "Ti", "Si", "Si", "Si", "Si", "Si", "Si", "Si", "Si", "Si", "Si", "Ti", "Ti", "Ti", "Ti", "Ti", "Si", "Si", "Si", "Si", "Si", "Si", "Si", "Si", "Si", "Si", "Ti", "Ti", "Ti", "Ti", "Ti", "Si", "Si", "Si", "Si", "Si", "Si", "Si", "Si", "Si", "Si", "Ti", "Ti", "Ti", "Ti", "Ti", "Si", "Si", "Si", "Si", "Si", "Si", "Si", "Si", "Si", "Si", "Ti", "Ti", "Ti", "Ti", "Ti", "Si", "Si", "Si", "Si", "Si", "Si", "Si", "Si", "Si", "Si", "Ti", "Ti", "Ti", "Ti", "Ti", "Si", "Si", "Si", "Si", "Si"], "cartesian_positions_angstrom": [[-4.232, -1.1, -18.559], [-4.236, -5.836, -18.488], [-4.241, -10.558, -18.486], [-8.406, -3.488, -18.522], [-8.381, -8.182, -18.435], [-8.368, -1.108, -17.785], [-4.258, -3.462, -17.788], [-4.225, -8.219, -17.717], [-8.33, -10.557, -17.682], [-8.424, -5.823, -17.608], [-6.323, -4.614, -17.157], [-2.158, -2.264, -17.168], [-6.244, 0.032, -17.075], [-10.555, -7.004, -16.769], [-6.246, -7.08, -16.692], [-2.16, 0.009, -16.434], [-6.285, -2.325, -16.472], [-6.236, -9.445, -16.661], [-10.452, -9.432, -16.365], [-2.389, -4.399, -16.238], [-4.204, -1.209, -15.784], [-8.432, -3.332, -15.766], [-4.392, -5.753, -15.671], [-8.34, -8.072, -15.631], [-4.162, -10.903, -15.632], [-7.328, -5.521, -14.984], [-9.842, -5.962, -14.494], [-8.446, -1.041, -13.729], [-5.882, -9.059, -13.842], [-10.718, -9.26, -13.672], [-6.302, -2.649, -13.652], [-2.096, -2.986, -13.617], [-3.959, -7.022, -13.501], [-4.08, -1.261, -13.309], [-8.417, -7.823, -13.104], [-6.256, -4.488, -11.616], [-8.383, -0.087, -11.412], [-2.023, -4.566, -11.474], [-4.159, -5.834, -11.402], [-6.192, -10.389, -11.475], [-8.275, -5.97, -11.411], [-10.454, -10.542, -11.39], [-4.112, 0.081, -11.287], [-4.169, -7.207, -9.343], [-8.3, -1.382, -9.323], [-8.305, -7.246, -9.304], [-4.151, -1.376, -9.306], [-6.234, -2.989, -9.434], [-10.409, -8.822, -9.398], [-6.221, -8.841, -9.376], [-2.054, -2.957, -9.354], [-8.306, 0.008, -7.27], [-4.164, -5.893, -7.261], [-4.156, 0.006, -7.259], [-8.306, -5.89, -7.254], [-10.389, -10.432, -7.296], [-6.229, -10.444, -7.285], [-6.233, -4.535, -7.295], [-2.082, -4.557, -7.274], [-8.311, -7.249, -5.194], [-4.156, -7.249, -5.194], [-4.156, -1.348, -5.194], [-8.311, -1.348, -5.194], [-10.389, -8.852, -5.194], [-6.233, -8.852, -5.194], [-6.233, -2.951, -5.194], [-2.078, -2.951, -5.194], [-8.311, -5.901, -3.117], [-10.389, -10.455, -3.117], [-4.156, -5.901, -3.117], [-6.233, -10.455, -3.117], [-4.156, 0.0, -3.117], [-6.233, -4.554, -3.117], [0.0, 0.0, -3.117], [-2.078, -4.554, -3.117], [-8.311, -7.249, -1.039], [-4.156, -7.249, -1.039], [-4.156, -1.348, -1.039], [-8.311, -1.348, -1.039], [-10.389, -8.852, -1.039], [-6.233, -8.852, -1.039], [-6.233, -2.951, -1.039], [-2.078, -2.951, -1.039], [-8.311, -5.901, 1.039], [-10.389, -10.455, 1.039], [-4.156, -5.901, 1.039], [-6.233, -10.455, 1.039], [-4.156, 0.0, 1.039], [-6.233, -4.554, 1.039], [0.0, 0.0, 1.039], [-2.078, -4.554, 1.039], [-8.311, -7.249, 3.117], [-4.156, -7.249, 3.117], [-4.156, -1.348, 3.117], [-8.311, -1.348, 3.117], [-10.389, -8.852, 3.117], [-6.233, -8.852, 3.117], [-6.233, -2.951, 3.117], [-2.078, -2.951, 3.117], [-8.311, -5.901, 5.194], [-10.389, -10.455, 5.194], [-4.156, -5.901, 5.194], [-6.233, -10.455, 5.194], [-4.156, 0.0, 5.194], [-6.233, -4.554, 5.194], [0.0, 0.0, 5.194], [-2.078, -4.554, 5.194], [-4.16, -1.388, 7.232], [-8.313, -7.264, 7.233], [-8.301, -1.392, 7.244], [-4.171, -7.224, 7.266], [-6.226, -8.856, 7.291], [-10.415, -8.849, 7.304], [-2.058, -2.962, 7.279], [-6.241, -3.011, 7.339], [-4.123, 0.07, 9.212], [-8.288, -5.984, 9.338], [-8.387, -0.1, 9.333], [-4.171, -5.848, 9.325], [-10.461, -10.55, 9.312], [-6.199, -10.404, 9.391], [-2.036, -4.578, 9.394], [-6.267, -4.5, 9.531], [-8.433, -7.844, 11.024], [-4.092, -1.274, 11.231], [-3.98, -7.029, 11.426], [-6.314, -2.663, 11.571], [-2.109, -3.004, 11.542], [-10.75, -9.274, 11.598], [-8.457, -1.06, 11.646], [-5.892, -9.078, 11.758], [-9.863, -5.988, 12.422], [-7.345, -5.559, 12.918], [-8.359, -8.095, 13.549], [-4.18, -10.924, 13.547], [-4.412, -5.778, 13.605], [-8.452, -3.369, 13.692], [-4.216, -1.252, 13.704], [-2.409, -4.427, 14.168], [-10.471, -9.457, 14.288], [-6.259, -9.474, 14.57], [-2.174, -0.024, 14.349], [-6.301, -2.36, 14.389], [-6.27, -7.108, 14.626], [-10.574, -7.032, 14.696], [-6.26, 0.002, 14.983], [-2.172, -2.295, 15.098], [-6.344, -4.642, 15.09], [-8.446, -5.849, 15.538], [-8.349, -10.588, 15.6], [-4.245, -8.246, 15.638], [-4.278, -3.493, 15.714], [-8.381, -1.137, 15.706], [-8.401, -8.212, 16.358], [-8.425, -3.515, 16.452], [-4.254, -5.865, 16.419], [-4.26, -10.587, 16.401], [-4.25, -1.13, 16.475], [-6.346, -7.039, 17.06], [-2.194, -4.672, 16.97], [-6.331, -2.327, 17.03], [-2.168, 0.037, 16.948], [-10.47, -9.418, 16.957], [-6.331, -9.404, 17.727], [-10.498, -7.048, 17.659], [-6.341, -4.678, 17.793], [-2.176, -2.327, 17.785], [-6.329, 0.038, 17.739], [-4.25, -8.226, 18.416], [-8.435, -5.862, 18.419], [-4.255, -3.504, 18.471], [-8.408, -1.138, 18.449], [-8.398, -10.587, 18.411], [-4.249, -5.876, 19.123], [-8.413, -3.503, 19.125], [-4.255, -1.14, 19.136], [-4.26, -10.58, 19.093], [-8.417, -8.223, 19.079], [-2.185, -4.679, 19.804], [-6.333, -2.33, 19.808], [-2.172, 0.042, 19.789], [-10.487, -9.405, 19.774], [-6.34, -7.043, 19.793], [-10.49, -7.048, 20.511], [-6.331, -4.689, 20.551], [-2.185, -2.317, 20.554], [-6.334, 0.038, 20.52], [-6.334, -9.404, 20.514], [-4.256, -8.224, 21.135], [-8.418, -5.857, 21.133], [-4.256, -3.507, 21.172], [-8.408, -1.15, 21.139], [-8.412, -10.586, 21.122], [-4.259, -10.588, 21.855], [-8.41, -8.219, 21.854], [-4.253, -5.87, 21.891], [-8.418, -3.505, 21.893], [-4.262, -1.138, 21.888], [-10.486, -9.405, 22.526], [-6.342, -7.041, 22.564], [-2.187, -4.684, 22.586], [-6.328, -2.335, 22.564], [-2.177, 0.037, 22.552], [-10.476, -7.051, 23.244], [-6.326, -4.69, 23.254], [-2.203, -2.322, 23.263], [-6.336, 0.038, 23.212], [-6.337, -9.399, 23.211], [-8.411, -5.866, 23.931], [-4.268, -3.51, 24.015], [-8.419, -1.14, 23.887], [-8.41, -10.59, 23.894], [-4.252, -8.225, 23.919], [-8.405, -8.226, 24.713], [-4.238, -5.882, 24.71], [-8.424, -3.503, 24.617], [-4.274, -1.134, 24.708], [-4.26, -10.588, 24.643]]}}, {"contact_face": "(010)", "contact_strains_percent": [-1.2, -2.4], "area_angstrom2": 98.1, "formula": "Al24As53In28Si53Ti30", "electron_barrier_eV": 0.48, "hole_barrier_eV": 0.88, "interface_energy_J_per_m2": 1.38, "k_mesh": [4, 2, 1], "largest_force_eV_per_angstrom": 0.11, "relaxation_settled": true, "thickest_mixed_layer_angstrom": 0.2, "contact_atoms": 83, "contact_atoms_over_3.6_angstrom_from_the_semiconductors": 59, "structure_from_the_learned_potential": {"lattice_angstrom": [[-8.311, 0.0, 0.0], [-4.156, -11.803, 0.0], [-1.972, -4.419, 39.754]], "species": ["Si", "Si", "Si", "Si", "Si", "Ti", "Ti", "Ti", "Ti", "Ti", "Si", "Si", "Si", "Si", "Si", "Si", "Si", "Si", "Si", "Ti", "Ti", "Ti", "Ti", "Ti", "As", "Si", "Si", "As", "In", "In", "As", "In", "As", "As", "In", "Al", "As", "Al", "Al", "As", "As", "As", "Al", "As", "As", "As", "As", "In", "In", "In", "In", "Al", "Al", "Al", "Al", "As", "As", "As", "As", "As", "As", "As", "As", "In", "In", "In", "In", "Al", "As", "Al", "As", "Al", "As", "Al", "As", "As", "As", "As", "As", "In", "In", "In", "In", "Al", "As", "Al", "As", "Al", "As", "Al", "As", "As", "As", "As", "As", "In", "In", "In", "In", "Al", "As", "Al", "As", "Al", "As", "Al", "As", "As", "As", "As", "As", "In", "In", "In", "In", "Al", "Al", "As", "As", "Al", "Al", "As", "As", "As", "In", "In", "As", "As", "As", "In", "In", "Si", "Si", "Si", "Ti", "Ti", "Ti", "Ti", "Ti", "Si", "Si", "Si", "Si", "Si", "Si", "Si", "Si", "Si", "Ti", "Ti", "Ti", "Ti", "Ti", "Si", "Si", "Si", "Si", "Si", "Si", "Si", "Si", "Si", "Si", "Ti", "Ti", "Ti", "Ti", "Ti", "Si", "Si", "Si", "Si", "Si", "Si", "Si", "Si", "Si", "Si", "Ti", "Ti", "Ti", "Ti", "Ti", "Si", "Si", "Si", "Si", "Si"], "cartesian_positions_angstrom": [[-8.208, -7.905, -18.592], [-4.01, -0.861, -18.554], [-4.025, -5.599, -18.544], [-8.191, -3.244, -18.56], [-4.059, -10.327, -18.532], [-6.097, -4.396, -17.871], [-6.126, -9.096, -17.873], [-10.269, -11.493, -17.826], [-1.969, -2.096, -17.82], [-10.282, -6.781, -17.76], [-8.292, -10.212, -17.259], [-8.171, -0.867, -17.218], [-4.024, -8.007, -17.036], [-8.207, -5.565, -16.99], [-4.045, -3.235, -16.972], [-6.098, -6.843, -16.693], [-6.096, -2.012, -16.578], [-1.978, -4.422, -16.456], [-10.293, -9.178, -16.386], [-3.974, -0.727, -15.855], [-4.108, -10.486, -15.812], [-4.085, -5.686, -15.746], [-8.171, -7.912, -15.742], [-8.17, -3.156, -15.758], [-6.664, -10.231, -15.524], [-1.463, -1.08, -15.478], [-6.462, -4.936, -15.302], [-8.045, -0.63, -13.921], [-2.024, -3.473, -13.808], [-10.434, -8.929, -13.65], [-4.081, -7.127, -13.53], [-6.269, -2.865, -13.548], [-3.976, -1.544, -13.426], [-8.405, -7.158, -13.377], [-6.216, -8.641, -13.307], [-8.332, 0.049, -11.487], [-10.337, -10.502, -11.521], [-4.109, -0.086, -11.435], [-4.16, -5.9, -11.387], [-6.252, -10.439, -11.414], [-6.246, -4.526, -11.431], [-2.069, -4.574, -11.401], [-8.308, -5.876, -11.29], [-8.305, -1.328, -9.422], [-4.143, -7.269, -9.339], [-4.161, -1.341, -9.319], [-8.304, -7.28, -9.288], [-10.378, -8.885, -9.406], [-2.078, -2.916, -9.366], [-6.236, -2.944, -9.345], [-6.222, -8.861, -9.299], [-8.303, -0.015, -7.289], [-4.145, -5.902, -7.266], [-4.164, 0.007, -7.252], [-8.315, -5.891, -7.246], [-10.396, -10.453, -7.295], [-2.075, -4.538, -7.295], [-6.229, -4.556, -7.278], [-6.225, -10.48, -7.255], [-8.311, -7.249, -5.194], [-4.156, -7.249, -5.194], [-4.156, -1.348, -5.194], [-8.311, -1.348, -5.194], [-10.389, -8.852, -5.194], [-6.233, -8.852, -5.194], [-6.233, -2.951, -5.194], [-2.078, -2.951, -5.194], [-8.311, -5.901, -3.117], [-10.389, -10.455, -3.117], [-4.156, -5.901, -3.117], [-6.233, -10.455, -3.117], [-4.156, 0.0, -3.117], [-6.233, -4.554, -3.117], [0.0, 0.0, -3.117], [-2.078, -4.554, -3.117], [-8.311, -7.249, -1.039], [-4.156, -7.249, -1.039], [-4.156, -1.348, -1.039], [-8.311, -1.348, -1.039], [-10.389, -8.852, -1.039], [-6.233, -8.852, -1.039], [-6.233, -2.951, -1.039], [-2.078, -2.951, -1.039], [-8.311, -5.901, 1.039], [-10.389, -10.455, 1.039], [-4.156, -5.901, 1.039], [-6.233, -10.455, 1.039], [-4.156, 0.0, 1.039], [-6.233, -4.554, 1.039], [0.0, 0.0, 1.039], [-2.078, -4.554, 1.039], [-8.311, -7.249, 3.117], [-4.156, -7.249, 3.117], [-4.156, -1.348, 3.117], [-8.311, -1.348, 3.117], [-10.389, -8.852, 3.117], [-6.233, -8.852, 3.117], [-6.233, -2.951, 3.117], [-2.078, -2.951, 3.117], [-8.311, -5.901, 5.194], [-10.389, -10.455, 5.194], [-4.156, -5.901, 5.194], [-6.233, -10.455, 5.194], [-4.156, 0.0, 5.194], [-6.233, -4.554, 5.194], [0.0, 0.0, 5.194], [-2.078, -4.554, 5.194], [-4.173, -1.417, 7.218], [-8.302, -1.392, 7.253], [-4.159, -7.212, 7.278], [-8.306, -7.226, 7.309], [-6.226, -8.825, 7.243], [-10.399, -8.813, 7.258], [-2.068, -2.971, 7.263], [-6.252, -3.033, 7.348], [-4.174, 0.033, 9.175], [-8.298, -0.041, 9.292], [-6.232, -10.475, 9.277], [-10.407, -10.476, 9.284], [-4.127, -5.92, 9.381], [-8.344, -5.913, 9.408], [-2.073, -4.52, 9.405], [-6.235, -4.59, 9.548], [-4.187, -1.188, 11.265], [-2.008, -2.706, 11.307], [-6.179, -8.8, 11.308], [-4.047, -7.309, 11.404], [-8.215, -1.125, 11.513], [-8.593, -7.39, 11.49], [-6.216, -2.888, 11.624], [-10.572, -9.344, 11.649], [-6.385, -10.592, 13.244], [-9.645, -6.308, 13.462], [-2.354, -4.12, 13.52], [-12.295, -11.318, 13.664], [-3.9, -1.74, 13.677], [-8.069, -8.759, 13.677], [-3.88, -6.394, 13.793], [-8.135, -4.155, 13.815], [-10.194, -10.008, 14.331], [-5.985, -2.974, 14.392], [-5.994, -7.627, 14.498], [-1.833, -0.668, 14.631], [-8.113, -11.174, 14.9], [-3.942, -8.849, 14.938], [-8.062, -1.797, 14.995], [-3.978, -4.089, 15.134], [-8.037, -6.461, 15.131], [-10.166, -7.688, 15.695], [-6.016, -0.569, 15.686], [-6.001, -5.287, 15.775], [-5.996, -10.003, 15.786], [-1.852, -2.908, 15.812], [-3.901, -6.481, 16.494], [-8.092, -8.834, 16.481], [-12.234, -11.205, 16.483], [-3.949, -1.717, 16.511], [-8.098, -4.115, 16.504], [-10.164, -5.3, 17.045], [-6.004, -7.652, 17.062], [-10.172, -10.011, 17.03], [-1.848, -0.558, 17.121], [-6.014, -2.921, 17.074], [-8.094, -6.47, 17.815], [-3.928, -8.844, 17.798], [-8.094, -11.171, 17.783], [-8.087, -1.754, 17.813], [-3.921, -4.101, 17.81], [-10.168, -7.653, 18.522], [-6.006, -10.012, 18.552], [-6.014, -0.554, 18.516], [-1.852, -2.936, 18.58], [-6.0, -5.29, 18.558], [-3.928, -6.478, 19.131], [-8.083, -8.82, 19.131], [-12.244, -11.195, 19.162], [-3.928, -1.733, 19.128], [-8.085, -4.118, 19.144], [-5.998, -7.654, 19.896], [-10.168, -9.999, 19.867], [-1.845, -0.576, 19.908], [-5.999, -2.914, 19.855], [-10.178, -5.296, 19.865], [-3.929, -8.841, 20.64], [-8.081, -11.172, 20.57], [-8.086, -1.754, 20.634], [-3.932, -4.111, 20.622], [-8.083, -6.465, 20.625]]}, "structure_relaxed_in_r2scan": {"lattice_angstrom": [[-8.311, 0.0, 0.0], [-4.156, -11.803, 0.0], [-1.984, -4.423, 39.783]], "species": ["Si", "Si", "Si", "Si", "Si", "Ti", "Ti", "Ti", "Ti", "Ti", "Si", "Si", "Si", "Si", "Si", "Si", "Si", "Si", "Si", "Ti", "Ti", "Ti", "Ti", "Ti", "As", "Si", "Si", "As", "In", "In", "As", "In", "As", "As", "In", "Al", "As", "Al", "Al", "As", "As", "As", "Al", "As", "As", "As", "As", "In", "In", "In", "In", "Al", "Al", "Al", "Al", "As", "As", "As", "As", "As", "As", "As", "As", "In", "In", "In", "In", "Al", "As", "Al", "As", "Al", "As", "Al", "As", "As", "As", "As", "As", "In", "In", "In", "In", "Al", "As", "Al", "As", "Al", "As", "Al", "As", "As", "As", "As", "As", "In", "In", "In", "In", "Al", "As", "Al", "As", "Al", "As", "Al", "As", "As", "As", "As", "As", "In", "In", "In", "In", "Al", "Al", "As", "As", "Al", "Al", "As", "As", "As", "In", "In", "As", "As", "As", "In", "In", "Si", "Si", "Si", "Ti", "Ti", "Ti", "Ti", "Ti", "Si", "Si", "Si", "Si", "Si", "Si", "Si", "Si", "Si", "Ti", "Ti", "Ti", "Ti", "Ti", "Si", "Si", "Si", "Si", "Si", "Si", "Si", "Si", "Si", "Si", "Ti", "Ti", "Ti", "Ti", "Ti", "Si", "Si", "Si", "Si", "Si", "Si", "Si", "Si", "Si", "Si", "Ti", "Ti", "Ti", "Ti", "Ti", "Si", "Si", "Si", "Si", "Si"], "cartesian_positions_angstrom": [[-8.184, -7.909, -18.597], [-3.992, -0.869, -18.577], [-4.008, -5.6, -18.55], [-8.179, -3.238, -18.554], [-4.042, -10.34, -18.545], [-6.078, -4.398, -17.886], [-6.104, -9.112, -17.857], [-10.247, -11.487, -17.837], [-1.95, -2.099, -17.77], [-10.265, -6.782, -17.778], [-8.292, -10.188, -17.238], [-8.143, -0.852, -17.249], [-4.009, -8.004, -17.111], [-8.199, -5.534, -16.993], [-4.042, -3.227, -17.051], [-6.1, -6.816, -16.702], [-6.077, -2.003, -16.526], [-1.991, -4.446, -16.388], [-10.29, -9.16, -16.389], [-3.946, -0.67, -15.868], [-4.092, -10.487, -15.813], [-4.1, -5.704, -15.748], [-8.168, -7.888, -15.758], [-8.188, -3.136, -15.774], [-6.649, -10.183, -15.489], [-1.449, -0.965, -15.517], [-6.466, -4.908, -15.302], [-8.011, -0.65, -13.922], [-1.951, -3.388, -13.74], [-10.462, -8.966, -13.665], [-4.102, -7.148, -13.537], [-6.255, -2.841, -13.554], [-3.977, -1.517, -13.439], [-8.477, -7.163, -13.384], [-6.268, -8.6, -13.271], [-8.346, 0.036, -11.498], [-10.362, -10.507, -11.518], [-4.128, -0.078, -11.448], [-4.175, -5.904, -11.397], [-6.262, -10.44, -11.415], [-6.264, -4.537, -11.45], [-2.089, -4.58, -11.379], [-8.331, -5.895, -11.296], [-8.315, -1.339, -9.413], [-4.15, -7.276, -9.339], [-4.175, -1.346, -9.329], [-8.31, -7.291, -9.283], [-10.384, -8.89, -9.417], [-2.091, -2.92, -9.36], [-6.243, -2.961, -9.366], [-6.227, -8.868, -9.306], [-8.306, -0.013, -7.295], [-4.149, -5.903, -7.274], [-4.17, 0.003, -7.265], [-8.317, -5.894, -7.254], [-10.398, -10.447, -7.291], [-2.078, -4.537, -7.284], [-6.234, -4.55, -7.275], [-6.231, -10.477, -7.252], [-8.311, -7.249, -5.194], [-4.156, -7.249, -5.194], [-4.156, -1.348, -5.194], [-8.311, -1.348, -5.194], [-10.389, -8.852, -5.194], [-6.233, -8.852, -5.194], [-6.233, -2.951, -5.194], [-2.078, -2.951, -5.194], [-8.311, -5.901, -3.117], [-10.389, -10.455, -3.117], [-4.156, -5.901, -3.117], [-6.233, -10.455, -3.117], [-4.156, 0.0, -3.117], [-6.233, -4.554, -3.117], [0.0, 0.0, -3.117], [-2.078, -4.554, -3.117], [-8.311, -7.249, -1.039], [-4.156, -7.249, -1.039], [-4.156, -1.348, -1.039], [-8.311, -1.348, -1.039], [-10.389, -8.852, -1.039], [-6.233, -8.852, -1.039], [-6.233, -2.951, -1.039], [-2.078, -2.951, -1.039], [-8.311, -5.901, 1.039], [-10.389, -10.455, 1.039], [-4.156, -5.901, 1.039], [-6.233, -10.455, 1.039], [-4.156, 0.0, 1.039], [-6.233, -4.554, 1.039], [0.0, 0.0, 1.039], [-2.078, -4.554, 1.039], [-8.311, -7.249, 3.117], [-4.156, -7.249, 3.117], [-4.156, -1.348, 3.117], [-8.311, -1.348, 3.117], [-10.389, -8.852, 3.117], [-6.233, -8.852, 3.117], [-6.233, -2.951, 3.117], [-2.078, -2.951, 3.117], [-8.311, -5.901, 5.194], [-10.389, -10.455, 5.194], [-4.156, -5.901, 5.194], [-6.233, -10.455, 5.194], [-4.156, 0.0, 5.194], [-6.233, -4.554, 5.194], [0.0, 0.0, 5.194], [-2.078, -4.554, 5.194], [-4.174, -1.408, 7.216], [-8.299, -1.378, 7.254], [-4.163, -7.217, 7.267], [-8.309, -7.234, 7.297], [-6.227, -8.836, 7.259], [-10.402, -8.817, 7.27], [-2.064, -2.958, 7.263], [-6.252, -3.026, 7.353], [-4.168, 0.034, 9.196], [-8.306, -0.026, 9.316], [-6.234, -10.452, 9.306], [-10.405, -10.467, 9.3], [-4.118, -5.896, 9.36], [-8.336, -5.898, 9.392], [-2.062, -4.505, 9.385], [-6.234, -4.578, 9.527], [-4.226, -1.182, 11.284], [-2.052, -2.704, 11.307], [-6.202, -8.725, 11.316], [-4.057, -7.274, 11.368], [-8.244, -1.136, 11.521], [-8.587, -7.339, 11.484], [-6.235, -2.891, 11.628], [-10.563, -9.286, 11.646], [-6.308, -10.475, 13.277], [-9.657, -6.336, 13.511], [-2.354, -4.12, 13.506], [-12.285, -11.326, 13.677], [-3.889, -1.762, 13.686], [-8.087, -8.756, 13.678], [-3.888, -6.36, 13.777], [-8.12, -4.19, 13.797], [-10.206, -10.028, 14.282], [-5.983, -2.986, 14.375], [-6.002, -7.632, 14.428], [-1.834, -0.651, 14.586], [-8.089, -11.177, 14.879], [-3.95, -8.851, 14.992], [-8.05, -1.801, 15.064], [-3.98, -4.083, 15.136], [-8.02, -6.47, 15.139], [-10.164, -7.7, 15.686], [-6.001, -0.575, 15.701], [-5.996, -5.288, 15.776], [-5.993, -10.014, 15.816], [-1.83, -2.921, 15.773], [-3.898, -6.483, 16.492], [-8.089, -8.84, 16.462], [-12.227, -11.216, 16.481], [-3.931, -1.743, 16.497], [-8.093, -4.135, 16.512], [-10.158, -5.312, 17.078], [-6.007, -7.653, 17.07], [-10.163, -10.02, 17.063], [-1.84, -0.568, 17.14], [-5.996, -2.936, 17.101], [-8.086, -6.478, 17.804], [-3.928, -8.847, 17.784], [-8.09, -11.188, 17.772], [-8.076, -1.761, 17.81], [-3.912, -4.119, 17.811], [-10.167, -7.663, 18.513], [-6.011, -10.01, 18.55], [-6.005, -0.566, 18.518], [-1.839, -2.939, 18.561], [-5.996, -5.309, 18.553], [-3.932, -6.497, 19.174], [-8.081, -8.821, 19.158], [-12.245, -11.194, 19.188], [-3.917, -1.749, 19.144], [-8.072, -4.125, 19.171], [-6.005, -7.667, 19.935], [-10.161, -10.002, 19.886], [-1.845, -0.586, 19.929], [-5.988, -2.928, 19.905], [-10.164, -5.302, 19.872], [-3.926, -8.852, 20.649], [-8.078, -11.177, 20.558], [-8.075, -1.757, 20.624], [-3.918, -4.134, 20.622], [-8.086, -6.469, 20.631]]}}, {"contact_face": "(001)", "contact_strains_percent": [1.0, -1.2], "area_angstrom2": 98.1, "formula": "Al20As47In20Si70Ti36", "electron_barrier_eV": 0.67, "hole_barrier_eV": 0.69, "interface_energy_J_per_m2": 1.53, "rough_electron_barriers_at_the_semiconductors_upper_and_lower_faces_from_the_field_in_its_middle_eV": [0.42, 0.91], "k_mesh": [4, 2, 1], "largest_force_eV_per_angstrom": 0.092, "relaxation_settled": true, "thickest_mixed_layer_angstrom": 0.7, "contact_atoms": 106, "contact_atoms_over_3.6_angstrom_from_the_semiconductors": 75, "structure_from_the_learned_potential": {"lattice_angstrom": [[-8.311, 0.0, 0.0], [-4.156, -11.803, 0.0], [-1.939, 1.323, 37.948]], "species": ["Si", "Si", "Ti", "Si", "Si", "Ti", "Si", "Ti", "Si", "Ti", "Ti", "Si", "Si", "Si", "Si", "Si", "Si", "Si", "Si", "Si", "Si", "Si", "Si", "Si", "Si", "Ti", "Ti", "Ti", "Ti", "Ti", "As", "As", "As", "As", "As", "As", "As", "As", "In", "In", "In", "In", "Al", "Al", "Al", "Al", "As", "As", "As", "As", "As", "As", "As", "As", "In", "In", "In", "In", "Al", "As", "Al", "As", "Al", "As", "Al", "As", "As", "As", "As", "As", "In", "In", "In", "In", "Al", "As", "Al", "As", "Al", "As", "Al", "As", "As", "As", "As", "As", "In", "In", "In", "In", "Al", "As", "Al", "As", "Al", "As", "Al", "As", "As", "As", "As", "In", "In", "In", "In", "As", "Al", "Al", "Al", "As", "As", "As", "As", "Al", "Ti", "As", "As", "As", "Si", "Ti", "Ti", "Ti", "Ti", "Si", "Si", "Si", "Ti", "Si", "Si", "Si", "Si", "Si", "Si", "Si", "Si", "Si", "Ti", "Si", "Ti", "Ti", "Si", "Ti", "Si", "Ti", "Si", "Si", "Si", "Si", "Ti", "Ti", "Ti", "Ti", "Ti", "Si", "Si", "Si", "Si", "Si", "Si", "Si", "Si", "Si", "Si", "Ti", "Ti", "Ti", "Ti", "Ti", "Si", "Si", "Si", "Si", "Si", "Si", "Si", "Si", "Si", "Si", "Ti", "Ti", "Ti", "Ti", "Ti", "Si", "Si", "Si", "Si", "Si", "Si", "Si", "Si", "Si", "Si"], "cartesian_positions_angstrom": [[-4.847, -0.484, -14.983], [-3.385, -2.73, -14.954], [-6.209, -2.792, -14.961], [-9.013, -2.786, -14.93], [-9.028, -7.547, -14.946], [-2.031, -0.409, -14.943], [-3.394, -7.417, -14.917], [-2.043, -5.134, -14.932], [-7.537, -5.136, -14.901], [-6.21, -7.495, -14.92], [-10.37, -9.86, -14.925], [-7.54, -0.418, -14.904], [-7.552, -9.829, -14.912], [-4.869, -9.86, -14.867], [-4.853, -5.176, -14.857], [-7.215, -11.164, -12.896], [-5.29, -3.817, -12.856], [-1.286, -1.663, -12.848], [-7.231, -6.471, -12.826], [-6.958, -1.587, -12.826], [-9.702, -11.275, -12.842], [-5.25, -8.489, -12.825], [-9.672, -6.425, -12.801], [-2.726, -3.783, -12.797], [-11.068, -8.543, -12.774], [-8.297, -3.974, -12.742], [-4.122, -1.598, -12.704], [-8.392, -8.766, -12.702], [-4.1, -11.055, -12.662], [-4.024, -6.224, -12.519], [-6.134, -9.963, -11.256], [-6.297, -5.063, -11.172], [-10.471, -10.021, -11.045], [-10.136, -4.964, -10.951], [-4.133, -1.357, -9.711], [-8.312, -1.18, -9.564], [-4.133, -7.095, -9.506], [-8.324, -7.06, -9.379], [-6.277, -2.814, -9.276], [-2.017, -2.827, -9.197], [-6.242, -8.545, -8.937], [-10.374, -8.551, -8.849], [-4.146, -0.094, -7.422], [-4.154, -5.882, -7.338], [-8.309, -0.076, -7.333], [-8.303, -5.877, -7.253], [-6.228, -4.528, -7.272], [-2.075, -4.55, -7.22], [-6.234, -10.528, -7.249], [-10.374, -10.551, -7.197], [-8.311, -7.249, -5.194], [-4.156, -7.249, -5.194], [-4.156, -1.348, -5.194], [-8.311, -1.348, -5.194], [-10.389, -8.852, -5.194], [-6.233, -8.852, -5.194], [-6.233, -2.951, -5.194], [-2.078, -2.951, -5.194], [-8.311, -5.901, -3.117], [-10.389, -10.455, -3.117], [-4.156, -5.901, -3.117], [-6.233, -10.455, -3.117], [-4.156, 0.0, -3.117], [-6.233, -4.554, -3.117], [0.0, 0.0, -3.117], [-2.078, -4.554, -3.117], [-8.311, -7.249, -1.039], [-4.156, -7.249, -1.039], [-4.156, -1.348, -1.039], [-8.311, -1.348, -1.039], [-10.389, -8.852, -1.039], [-6.233, -8.852, -1.039], [-6.233, -2.951, -1.039], [-2.078, -2.951, -1.039], [-8.311, -5.901, 1.039], [-10.389, -10.455, 1.039], [-4.156, -5.901, 1.039], [-6.233, -10.455, 1.039], [-4.156, 0.0, 1.039], [-6.233, -4.554, 1.039], [0.0, 0.0, 1.039], [-2.078, -4.554, 1.039], [-8.311, -7.249, 3.117], [-4.156, -7.249, 3.117], [-4.156, -1.348, 3.117], [-8.311, -1.348, 3.117], [-10.389, -8.852, 3.117], [-6.233, -8.852, 3.117], [-6.233, -2.951, 3.117], [-2.078, -2.951, 3.117], [-8.311, -5.901, 5.194], [-10.389, -10.455, 5.194], [-4.156, -5.901, 5.194], [-6.233, -10.455, 5.194], [-4.156, 0.0, 5.194], [-6.233, -4.554, 5.194], [0.0, 0.0, 5.194], [-2.078, -4.554, 5.194], [-8.308, -1.419, 7.13], [-4.145, -1.463, 7.144], [-4.202, -7.251, 7.209], [-10.334, -8.792, 7.23], [-6.247, -3.024, 7.333], [-6.296, -8.898, 7.354], [-2.052, -3.089, 7.423], [-8.269, -7.136, 7.502], [-8.25, 0.186, 8.952], [-4.108, 0.088, 8.995], [-4.384, -5.859, 9.255], [-10.286, -10.304, 9.526], [-6.214, -10.521, 9.511], [-2.134, -4.81, 9.681], [-6.218, -4.252, 9.687], [-8.11, -5.915, 9.863], [-10.408, -7.546, 10.075], [-4.56, -8.061, 10.468], [-8.05, -1.552, 10.615], [-4.097, -1.574, 10.834], [-8.713, -7.43, 12.073], [-1.876, -0.246, 12.238], [-6.124, -2.662, 12.208], [-10.271, -9.653, 12.271], [-10.17, -5.044, 12.311], [-3.261, -7.246, 12.381], [-7.475, -0.118, 12.405], [-7.408, -4.979, 12.39], [-6.045, -7.323, 12.417], [-8.808, -2.813, 12.442], [-7.375, -9.612, 12.432], [-4.781, -9.754, 12.454], [-4.961, -0.12, 12.444], [-2.915, -2.757, 12.466], [-4.73, -5.067, 12.499], [-5.347, -1.48, 14.458], [-9.502, -8.53, 14.452], [-2.645, -1.402, 14.481], [-8.159, -6.207, 14.483], [-6.806, -3.803, 14.5], [-8.141, -10.896, 14.511], [-3.978, -8.518, 14.518], [-5.339, -10.92, 14.528], [-3.986, -3.786, 14.522], [-2.628, -6.143, 14.514], [-8.147, -1.454, 14.529], [-10.943, -10.822, 14.535], [-6.803, -8.537, 14.543], [-5.324, -6.16, 14.561], [-9.489, -3.875, 14.562], [-10.221, -7.355, 16.642], [-6.069, -9.713, 16.654], [-6.069, -0.278, 16.623], [-1.916, -2.622, 16.636], [-6.07, -4.983, 16.655], [-7.404, -7.339, 16.652], [-11.564, -9.704, 16.651], [-3.261, -0.257, 16.65], [-7.408, -2.63, 16.644], [-3.25, -4.988, 16.639], [-4.737, -7.357, 16.66], [-8.893, -9.701, 16.616], [-0.577, -0.276, 16.65], [-4.733, -2.629, 16.648], [-8.879, -5.012, 16.65], [-8.15, -8.535, 18.765], [-3.996, -10.892, 18.767], [-3.983, -1.452, 18.766], [-8.137, -3.817, 18.766], [-3.985, -6.17, 18.767], [-10.968, -8.533, 18.766], [-6.815, -10.89, 18.772], [-6.8, -1.454, 18.762], [-2.647, -3.814, 18.762], [-6.807, -6.176, 18.783], [-5.328, -8.526, 18.782], [-9.488, -10.891, 18.751], [-1.167, -1.458, 18.769], [-5.319, -3.804, 18.77], [-9.482, -6.175, 18.775], [-10.214, -9.708, 20.885], [-1.907, -0.27, 20.887], [-6.074, -2.641, 20.902], [-1.91, -4.994, 20.9], [-6.068, -7.35, 20.922], [-7.4, -9.706, 20.891], [-7.41, -0.284, 20.869], [-3.253, -2.641, 20.885], [-7.401, -4.996, 20.901], [-3.256, -7.366, 20.888], [-4.729, -9.706, 20.896], [-4.724, -0.26, 20.88], [-8.89, -2.64, 20.88], [-4.734, -4.981, 20.887], [-8.885, -7.345, 20.892]]}, "structure_relaxed_in_r2scan": {"lattice_angstrom": [[-8.311, 0.0, 0.0], [-4.156, -11.803, 0.0], [-1.949, 1.319, 38.026]], "species": ["Si", "Si", "Ti", "Si", "Si", "Ti", "Si", "Ti", "Si", "Ti", "Ti", "Si", "Si", "Si", "Si", "Si", "Si", "Si", "Si", "Si", "Si", "Si", "Si", "Si", "Si", "Ti", "Ti", "Ti", "Ti", "Ti", "As", "As", "As", "As", "As", "As", "As", "As", "In", "In", "In", "In", "Al", "Al", "Al", "Al", "As", "As", "As", "As", "As", "As", "As", "As", "In", "In", "In", "In", "Al", "As", "Al", "As", "Al", "As", "Al", "As", "As", "As", "As", "As", "In", "In", "In", "In", "Al", "As", "Al", "As", "Al", "As", "Al", "As", "As", "As", "As", "As", "In", "In", "In", "In", "Al", "As", "Al", "As", "Al", "As", "Al", "As", "As", "As", "As", "In", "In", "In", "In", "As", "Al", "Al", "Al", "As", "As", "As", "As", "Al", "Ti", "As", "As", "As", "Si", "Ti", "Ti", "Ti", "Ti", "Si", "Si", "Si", "Ti", "Si", "Si", "Si", "Si", "Si", "Si", "Si", "Si", "Si", "Ti", "Si", "Ti", "Ti", "Si", "Ti", "Si", "Ti", "Si", "Si", "Si", "Si", "Ti", "Ti", "Ti", "Ti", "Ti", "Si", "Si", "Si", "Si", "Si", "Si", "Si", "Si", "Si", "Si", "Ti", "Ti", "Ti", "Ti", "Ti", "Si", "Si", "Si", "Si", "Si", "Si", "Si", "Si", "Si", "Si", "Ti", "Ti", "Ti", "Ti", "Ti", "Si", "Si", "Si", "Si", "Si", "Si", "Si", "Si", "Si", "Si"], "cartesian_positions_angstrom": [[-4.845, -0.447, -15.029], [-3.4, -2.745, -15.004], [-6.199, -2.785, -15.011], [-8.999, -2.781, -14.962], [-9.02, -7.523, -14.976], [-2.03, -0.406, -14.986], [-3.402, -7.413, -14.95], [-2.036, -5.128, -14.936], [-7.522, -5.142, -14.92], [-6.208, -7.484, -14.959], [-10.358, -9.854, -14.93], [-7.548, -0.41, -14.931], [-7.545, -9.834, -14.944], [-4.862, -9.836, -14.871], [-4.859, -5.144, -14.874], [-7.179, -11.159, -12.922], [-5.317, -3.788, -12.87], [-1.274, -1.652, -12.875], [-7.206, -6.472, -12.823], [-6.921, -1.594, -12.843], [-9.655, -11.235, -12.869], [-5.275, -8.467, -12.832], [-9.661, -6.432, -12.825], [-2.764, -3.784, -12.831], [-11.063, -8.522, -12.802], [-8.321, -3.982, -12.762], [-4.127, -1.584, -12.772], [-8.386, -8.758, -12.736], [-4.104, -11.052, -12.7], [-4.031, -6.223, -12.544], [-6.134, -9.948, -11.263], [-6.28, -5.05, -11.176], [-10.456, -9.989, -11.063], [-10.202, -4.957, -10.98], [-4.134, -1.328, -9.721], [-8.319, -1.183, -9.565], [-4.136, -7.103, -9.467], [-8.338, -7.101, -9.359], [-6.27, -2.785, -9.246], [-2.029, -2.826, -9.196], [-6.24, -8.544, -8.928], [-10.395, -8.567, -8.83], [-4.145, -0.098, -7.422], [-4.159, -5.881, -7.321], [-8.312, -0.088, -7.338], [-8.312, -5.881, -7.262], [-6.238, -4.528, -7.277], [-2.079, -4.544, -7.224], [-6.234, -10.528, -7.25], [-10.38, -10.562, -7.189], [-8.311, -7.249, -5.194], [-4.156, -7.249, -5.194], [-4.156, -1.348, -5.194], [-8.311, -1.348, -5.194], [-10.389, -8.852, -5.194], [-6.233, -8.852, -5.194], [-6.233, -2.951, -5.194], [-2.078, -2.951, -5.194], [-8.311, -5.901, -3.117], [-10.389, -10.455, -3.117], [-4.156, -5.901, -3.117], [-6.233, -10.455, -3.117], [-4.156, 0.0, -3.117], [-6.233, -4.554, -3.117], [0.0, 0.0, -3.117], [-2.078, -4.554, -3.117], [-8.311, -7.249, -1.039], [-4.156, -7.249, -1.039], [-4.156, -1.348, -1.039], [-8.311, -1.348, -1.039], [-10.389, -8.852, -1.039], [-6.233, -8.852, -1.039], [-6.233, -2.951, -1.039], [-2.078, -2.951, -1.039], [-8.311, -5.901, 1.039], [-10.389, -10.455, 1.039], [-4.156, -5.901, 1.039], [-6.233, -10.455, 1.039], [-4.156, 0.0, 1.039], [-6.233, -4.554, 1.039], [0.0, 0.0, 1.039], [-2.078, -4.554, 1.039], [-8.311, -7.249, 3.117], [-4.156, -7.249, 3.117], [-4.156, -1.348, 3.117], [-8.311, -1.348, 3.117], [-10.389, -8.852, 3.117], [-6.233, -8.852, 3.117], [-6.233, -2.951, 3.117], [-2.078, -2.951, 3.117], [-8.311, -5.901, 5.194], [-10.389, -10.455, 5.194], [-4.156, -5.901, 5.194], [-6.233, -10.455, 5.194], [-4.156, 0.0, 5.194], [-6.233, -4.554, 5.194], [0.0, 0.0, 5.194], [-2.078, -4.554, 5.194], [-8.309, -1.425, 7.125], [-4.148, -1.462, 7.137], [-4.183, -7.28, 7.175], [-10.31, -8.819, 7.242], [-6.243, -3.019, 7.334], [-6.298, -8.883, 7.331], [-2.059, -3.088, 7.424], [-8.269, -7.132, 7.494], [-8.27, 0.192, 8.946], [-4.106, 0.095, 8.987], [-4.356, -5.849, 9.179], [-10.298, -10.307, 9.528], [-6.229, -10.486, 9.448], [-2.122, -4.785, 9.684], [-6.184, -4.256, 9.662], [-8.061, -5.919, 9.907], [-10.412, -7.525, 10.124], [-4.558, -8.006, 10.424], [-8.022, -1.56, 10.606], [-4.088, -1.573, 10.829], [-8.751, -7.42, 12.101], [-1.868, -0.264, 12.261], [-6.111, -2.682, 12.246], [-10.271, -9.679, 12.273], [-10.176, -5.034, 12.294], [-3.27, -7.257, 12.368], [-7.464, -0.146, 12.421], [-7.416, -5.025, 12.388], [-6.037, -7.349, 12.409], [-8.819, -2.79, 12.45], [-7.323, -9.612, 12.419], [-4.747, -9.757, 12.481], [-4.966, -0.15, 12.453], [-2.938, -2.756, 12.466], [-4.756, -5.087, 12.499], [-5.346, -1.482, 14.467], [-9.5, -8.505, 14.45], [-2.649, -1.415, 14.49], [-8.174, -6.213, 14.491], [-6.8, -3.822, 14.511], [-8.137, -10.892, 14.513], [-3.982, -8.515, 14.528], [-5.356, -10.911, 14.55], [-3.992, -3.798, 14.531], [-2.626, -6.167, 14.514], [-8.15, -1.46, 14.526], [-10.931, -10.832, 14.555], [-6.799, -8.532, 14.552], [-5.341, -6.18, 14.576], [-9.504, -3.866, 14.573], [-10.223, -7.353, 16.66], [-6.077, -9.71, 16.682], [-6.066, -0.279, 16.635], [-1.922, -2.622, 16.652], [-6.073, -4.988, 16.682], [-7.414, -7.34, 16.67], [-11.584, -9.703, 16.668], [-3.261, -0.261, 16.662], [-7.422, -2.635, 16.657], [-3.269, -4.995, 16.661], [-4.726, -7.358, 16.688], [-8.88, -9.703, 16.631], [-0.564, -0.273, 16.662], [-4.727, -2.634, 16.666], [-8.865, -5.014, 16.664], [-8.153, -8.536, 18.786], [-3.999, -10.887, 18.793], [-3.986, -1.456, 18.791], [-8.143, -3.813, 18.787], [-3.991, -6.17, 18.805], [-10.955, -8.532, 18.793], [-6.8, -10.894, 18.8], [-6.796, -1.453, 18.781], [-2.635, -3.812, 18.788], [-6.79, -6.178, 18.817], [-5.342, -8.53, 18.82], [-9.503, -10.895, 18.77], [-1.186, -1.452, 18.795], [-5.34, -3.801, 18.798], [-9.509, -6.171, 18.799], [-10.207, -9.703, 20.914], [-1.914, -0.266, 20.927], [-6.088, -2.642, 20.934], [-1.91, -4.992, 20.934], [-6.08, -7.348, 20.967], [-7.401, -9.703, 20.92], [-7.435, -0.275, 20.896], [-3.262, -2.646, 20.924], [-7.417, -4.986, 20.932], [-3.266, -7.366, 20.934], [-4.723, -9.706, 20.941], [-4.706, -0.268, 20.904], [-8.89, -2.64, 20.905], [-4.724, -4.977, 20.936], [-8.878, -7.351, 20.918]]}}], "notes_on_the_results": {"notes": ["in cells 1 and 4 the two interfaces together are rich in the semiconductor's anions, as the search could choose among a face's endings and add atoms; a real contact with fewer to draw on could have another barrier", "the search could add or remove atoms at the chemical potentials given, as if from a reservoir, and the interface energy includes what that gained; had the two crystals been their only source, with pure elements left over or the alloy's proportions shifted, the same cells would give 1.76 J/m², or less if those elements reacted in turn"]}, "run_times": ["structure search with the learned potential PET-MAD, 6 runs (147 to 218 atoms): 587 to 1,078 s each on 16 vCPUs (AMD EPYC, Intel Xeon).", "r²SCAN relaxation in our DFT code, 3 runs (188 to 204 atoms): 207 to 513 s each on 16 vCPUs (AMD EPYC, Intel Xeon).", "r²SCAN single point in our DFT code (204 atoms): 185 s on 60 vCPUs (AMD EPYC).", "r²SCAN relaxation in our DFT code (218 atoms): 264 s on 60 vCPUs (AMD EPYC).", "r²SCAN single point in our DFT code, 2 runs (188 to 218 atoms): 86 to 183 s each on 60 vCPUs (AMD EPYC, Intel Xeon).", "r²SCAN single point in our DFT code (193 atoms): 206 s on 16 vCPUs (AMD EPYC)."]}